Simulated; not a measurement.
{"formula": "BiIn3Te6", "space_group": "P2_1/m", "property": "point defect", "of": {"defect": "Mg on In's site", "site": ["In", "2e", 0.4576, 0.25, 0.6641]}, "method": {"name": "HSE06 supercell at one k-point, with the atoms held where r²SCAN+rVV10 left them after a search in PBEsol, and corrected for its size", "program": "VASP 6.6.1, with our DFT code for the band gap and the permittivities, and pydefect 0.10.1 for the correction", "known_error": "Only two deep acceptors' levels were checked, which were 0.06 and 0.13 eV deeper than measured; those tests had no host whose gap r²SCAN closes."}, "notes": ["Only the nearest neighbours are listed, so longer bonds may be left out.", "The remaining notes are on the crystal's structure and ground state.", "Without spin–orbit coupling, the gap in r²SCAN+rVV10 of a compound of Pb, Bi or Po can be far wider than the real one, as it is in PbTe and Bi₂Te₃."], "caution": "Some of these results are doubtful; see the notes after them.", "values": {"host_band_gap_eV": 0.24, "stable_charges": [0, -1], "further_charges_may_be_stable": true, "transition_levels": [{"charges": "0/-1", "above_valence_band_eV": null, "below_conduction_band_eV": null}]}, "structure": {"cell": {"a": 12.458, "b": 4.265, "c": 13.889, "beta": 116.92}, "sites": [["Bi", "2e", 0.2268, 0.25, 0.2398], ["In", "2e", 0.2086, 0.25, 0.9373], ["In", "2e", 0.4576, 0.25, 0.6641], ["In", "2e", 0.8454, 0.25, 0.3108], ["Te", "2e", 0.0066, 0.25, 0.7225], ["Te", "2e", 0.2067, 0.25, 0.5665], ["Te", "2e", 0.4352, 0.25, 0.1875], ["Te", "2e", 0.6366, 0.25, 0.5903], ["Te", "2e", 0.6503, 0.25, 0.1016], ["Te", "2e", 0.8723, 0.25, 0.961]], "relaxed_in": "r²SCAN+rVV10", "starting_structure": "a calculated one from the Alexandria database"}, "ground_state": {"method": "r²SCAN+rVV10", "program": "our DFT code", "energy_above_hull_meV_per_atom": 69, "magnetic_order": "none"}, "notes_on_the_results": {"notes": ["Charges from +1 to −1 were calculated, in a supercell of 60 atoms whose images lie 12.5 Å apart. There, at one mean-value k-point, away from Γ, VASP relaxed ten defect structures with PBEsol, and then, with r²SCAN+rVV10, the best at each charge that the defect held. A relaxation stops, often at its first step in the second functional, once it is predicted to gain under 4 meV more in the first or 8 meV in the second, and that gain is counted. One that runs out of steps may have up to 50 meV left. The size correction (after Kumagai and Oba) uses a static permittivity of 19 to 107 by axis, from our DFT code's perturbation theory with r²SCAN. That functional gives this crystal a direct gap of only 0.51 eV, so the permittivity is a rough one, from a coarse k-mesh that avoids the points of high symmetry. Of three sites it is on the one that is lowest at a charge of −1, by 0.12 and 0.17 eV in PBEsol. Its other charges were started only there, and on another site its levels may differ.", "VASP then ran HSE06 on two of the defect's structures and on the perfect cell, with the atoms held. Those are the states that were stable in r²SCAN or might become so, and the hybrid hasn't tested any other charge. The valence-band top is the perfect cell's highest level, moved by r²SCAN's step from its k-point to the true top, and the gap of 0.2 eV is HSE06's by our DFT code. Spin–orbit coupling is left out, and may narrow that gap by up to about 1 eV.", "As the Fermi level rises through the gap, the defect's charge goes from 0 to −1. (0/−1) isn't settled: at a charge of 0, not every starting structure settled in the search for a distortion that traps its hole. It isn't known whether the defect can turn positive.", "Counting from the valence-band top, the study from r²SCAN+rVV10's energies, in the same gap, has (0/−1) not settled.", "At a charge of −1, it has 4 Te at 2.83 to 2.87 Å, where In had 4 Te at 2.79 to 2.84 Å, and lies 0.3 Å off the site.", "In HSE06 some of the charge is in a band at a charge of 0, so that state is left out.", "These further numbers aren't settled. A state at a charge of 0 isn't counted, since some of the charge is in a band. If it is counted, then by HSE06's own states, at 0 and −1, (0/−1) lies 0.09 eV above the valence-band top. The energy of so spread a hole depends on the cell. At its one k-point, the perfect crystal's highest filled level lies 0.09 eV below the valence-band top, and the hole gains up to 0.07 eV by exchange with itself.", "The remaining notes are on the crystal's structure and ground state.", "Spin–orbit coupling takes the ground state's density of states at the Fermi level from 0.00 to 0.02 per eV per atom."]}, "run_times": {"this_property": ["Our DFT code, r²SCAN single point (20 atoms, 18 k-points): 22 s on 4 vCPUs (AMD EPYC).", "Our DFT code, r²SCAN single point (20 atoms, 70 k-points): 16 s on 16 vCPUs (AMD EPYC).", "Our DFT code, r²SCAN single point with band energies, 4 runs (20 atoms, 40 k-points): from 16 s (bands at 15 k-points) to 37 s (bands at 83 k-points) on 16 vCPUs (AMD EPYC), summing to 91 s.", "Our DFT code, HSE06 single point with band energies, 5 runs (20 atoms, 18 k-points): from 5.8 min (bands at 10 k-points) to 11 min (bands at 6 k-points) on 32 vCPUs, summing to 41 min.", "Our DFT code, r²SCAN single point with band energies (20 atoms, 48 k-points, bands at 4 k-points): 16 s on 16 vCPUs (AMD EPYC).", "Our DFT code, r²SCAN DFPT permittivity and Born charges with their ground state (20 atoms, 15 k-points): 6.9 min on 16 vCPUs (AMD EPYC).", "Our DFT code, r²SCAN DFPT Γ-point phonons with their ground state (20 atoms, 15 k-points): 40 min on 16 vCPUs (AMD EPYC).", "pydefect, finite-size charge corrections, 11 runs: 2 to 3 s each on 4 vCPUs, summing to 29 s.", "Its runs, timed or not, include those on the perfect crystal, and the semilocal search for the defect's structures."]}}